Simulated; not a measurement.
{"formula": "C4H6N7NaO2", "space_group": "P2_1/c", "property": "point defect", "of": {"defect": "H vacancy", "site": ["H", "4e", 0.4874, 0.5866, 0.2509]}, "method": {"name": "HSE06 supercell at one k-point, with the atoms held where r²SCAN+rVV10 left them after a search in PBEsol, and corrected for its size", "program": "VASP 6.6.1, with our DFT code for the band gap and the permittivities, and pydefect 0.10.1 for the correction"}, "notes": ["The remaining notes are on the crystal's structure and ground state.", "The gap in r²SCAN+rVV10 is typically 20 to 30% too narrow, by our tests."], "caution": "Some of these results are doubtful; see the notes after them.", "structure": {"cell": {"a": 7.972, "b": 6.94, "c": 14.892, "beta": 114.51}, "sites": [["Na", "4e", 0.1019, 0.2459, 0.0211], ["C", "4e", 0.2726, 0.1119, 0.87], ["C", "4e", 0.3309, 0.6735, 0.9516], ["C", "4e", 0.3659, 0.0028, 0.7351], ["C", "4e", 0.4754, 0.7356, 0.5356], ["O", "4e", 0.1113, 0.9475, 0.1077], ["O", "4e", 0.3429, 0.1375, 0.6618], ["N", "4e", 0.074, 0.5557, 0.8543], ["N", "4e", 0.1619, 0.6301, 0.9447], ["N", "4e", 0.1846, 0.5544, 0.8092], ["N", "4e", 0.3512, 0.1991, 0.9567], ["N", "4e", 0.3477, 0.6283, 0.8686], ["N", "4e", 0.3915, 0.0951, 0.8283], ["N", "4e", 0.4458, 0.6742, 0.6121], ["H", "4e", 0.1357, 0.5369, 0.6776], ["H", "4e", 0.1328, 0.0606, 0.8349], ["H", "4e", 0.2283, 0.6045, 0.6104], ["H", "4e", 0.2429, 0.5859, 0.2145], ["H", "4e", 0.4584, 0.1389, 0.6507], ["H", "4e", 0.4874, 0.5866, 0.2509]], "relaxed_in": "r²SCAN+rVV10", "starting_structure": "a measured one from the Crystallography Open Database"}, "values": {"host_band_gap_eV": 5.03, "stable_charges": [1, 0, -1], "transition_levels": [{"charges": "+1/0", "above_valence_band_eV": 2.9, "below_conduction_band_eV": 2.13}, {"charges": "0/-1", "above_valence_band_eV": 4.37, "below_conduction_band_eV": 0.66}]}, "ground_state": {"method": "r²SCAN+rVV10", "program": "our DFT code", "energy_above_hull_meV_per_atom": 222, "magnetic_order": "none"}, "notes_on_the_results": {"notes": ["Charges from +3 to −1 were calculated, in a supercell of 160 atoms whose images lie 10.6 Å apart. There, at one mean-value k-point, away from Γ, VASP relaxed ten defect structures with PBEsol, and then, with r²SCAN+rVV10, the best at each charge that the defect held. A relaxation stops, often at its first step in the second functional, once it is predicted to gain under 4 meV more in the first or 8 meV in the second, and that gain is counted. One that runs out of steps may have up to 50 meV left. The size correction (after Kumagai and Oba) uses a static permittivity of 3.9 to 5.0 by axis. Of three sites it is on the one that is lowest at a charge of +1, by 1.04 and 1.76 eV in PBEsol. Its other charges were started only there, and on another site its levels may differ. Of the six sites that H has, only three were calculated.", "VASP then ran HSE06 on three of the defect's structures and on the perfect cell, with the atoms held. Those are the states that were stable in r²SCAN or might become so, and the hybrid hasn't tested any other charge. The valence-band top is the perfect cell's highest level, moved by r²SCAN's step from its k-point to the true top, and the gap of 5.0 eV is HSE06's by our DFT code.", "As the Fermi level rises through the gap, the defect's charge goes from +1 to 0, then −1. (+1/0) lies 2.90 eV above the valence-band top and 2.13 eV below the conduction-band bottom. (0/−1) lies 4.37 eV above the valence-band top and 0.66 eV below the conduction-band bottom.", "Counting from the valence-band top, the study from r²SCAN+rVV10's energies, in the same gap, has (+1/0) at 2.76 eV; (0/−1) at 4.21 eV.", "At a charge of +1, its nearest C (at first 1.09 Å away) moves about 0.4 Å outwards. At a charge of 0, with one unpaired electron and 61% of the atoms' spin on one C, its nearest C (at first 1.09 Å away) moves about 0.15 Å outwards. At a charge of −1, its nearest C (at first 1.09 Å away) moves about 0.05 Å outwards.", "At a charge of +1, HSE06 leaves a force of 0.8 eV/Å, net of any in the perfect cell, on an atom, so that state might gain up to some tenths of an eV by relaxing.", "HSE06 often makes so wide a gap too narrow, by a few tenths of an eV or, in the widest, by over 2 eV, so levels may lie further from one edge or both than is given, and one just inside the true gap may be missed."], "on_the_method": {"known_error": "This sort of defect wasn't checked systematically, but donors' levels deeper than 0.1 eV were 0.3 eV from measured ones on average, and anion vacancies' 0.5 eV."}}, "run_times": {"this_property": ["Our DFT code, r²SCAN single point, 2 runs (80 atoms): 11 s (18 k-points) and 20 s (60 k-points) on 16 vCPUs (AMD EPYC).", "Our DFT code, r²SCAN single point with band energies, 7 runs (80 atoms): from 12 s (18 k-points, bands at 10 k-points) to 35 s (18 k-points, bands at 67 k-points) on 16 vCPUs (AMD EPYC), summing to 2.5 min.", "Our DFT code, HSE06 single point with band energies (80 atoms, 8 k-points, bands at 3 k-points): 3.2 min on 32 vCPUs (AMD EPYC).", "Our DFT code, r²SCAN DFPT Γ-point phonons, permittivity and Born charges with their ground state (80 atoms, 18 k-points, further k-points of its own for the field's response): 5.9 min on 16 vCPUs (AMD EPYC).", "pydefect, finite-size charge corrections, 11 runs: 2 to 3 s each on 4 vCPUs, summing to 29 s.", "Its runs, timed or not, include those on the perfect crystal, and the semilocal search for the defect's structures."]}}